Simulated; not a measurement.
{"formula": "BSeF", "space_group": "P3m1", "property": "Bader charges", "method": {"name": "r²SCAN+rVV10, with Bader's analysis of the density", "program": "our DFT code", "known_error": "In our tests on over 100 crystals, our DFT code's and VASP's mean charges of an element differed by 0.01 e in the median, and by about 0.3 e at most, in perchlorates, where our DFT code's match a calculation with all the electrons."}, "notes": ["A Bader charge is not an oxidation state: in a salt it's usually smaller, and in an alloy it also counts how the atoms share the space.", "Our own script averages the atoms' charges, and gives any maximum of the density on a bond between two like atoms of a non-metal or metalloid to those atoms.", "The remaining notes are on the crystal's structure and ground state.", "The gap in r²SCAN+rVV10 is typically 20 to 30% too narrow, by our tests."], "structure": {"cell": {"a": 3.276, "c": 5.102}, "sites": [["B", "1a", 0, 0, 0], ["Se", "1b", "1/3", "2/3", 0.1802], ["F", "1a", 0, 0, 0.7373]], "relaxed_in": "r²SCAN+rVV10", "starting_structure": "a calculated one from the Alexandria database"}, "values": {"mean_charges_e": {"B": 1.42, "Se": -0.55, "F": -0.87}, "mean_basin_volumes_Å3": {"B": 4.7, "Se": 26.0, "F": 16.7}}, "ground_state": {"method": "r²SCAN+rVV10", "program": "our DFT code", "energy_above_hull_meV_per_atom": 29, "magnetic_order": "none"}, "run_times": {"this_property": ["Our DFT code, r²SCAN+rVV10 single point with Bader charges (3 atoms, 972 k-points): 8 s on 4 vCPUs (AMD EPYC)."]}}